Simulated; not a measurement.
{"formula": "MgAu8Al2", "space_group": "C2/m", "property": "optical response and colour of a metal", "method": {"name": "r²SCAN", "program": "dft", "known_error": "In our tests on 21 metals, its reflectance near 633 nm missed the measured one by 4 percentage points in the median, but by 19 to 28 in copper, TiN and AuAl₂, and in an earlier test by 38 in VN."}, "notes": ["The spectrum is that of independent particles, without local fields or spin–orbit coupling. The free electrons' damping isn't calculated, but taken as 0.1 eV. The transitions between bands are smeared by 0.1 eV, and their lifetimes, which would smooth peaks and dips, are left out.", "A reflectance is a flat surface's at normal incidence, and the colour is that of its mirror reflection in daylight. They and ε are means over polarisations. The film is free-standing and has that mean ε, and the sunlight is AM1.5G. The sphere is far smaller than the wavelength, and a value for a range is a mean over photon energy.", "r²SCAN puts the filled d bands of Au too high, so any transitions from them begin too low, in a true metal by some tenths of an eV.", "The lowest plasmon is taken as the first energy at which ε₁ rises through zero with an ε₂ under 2, or under 5 if that zero is sharp."], "values": {"unscreened_plasma_energy_of_free_electrons_eV": 5.98, "least_unscreened_plasma_energy_over_polarisations_eV": 5.43, "polarisation_of_plasmon_and_onset": "in the direction in which the crystal conducts best", "lowest_plasmon_eV": null, "interband_onset_eV": null, "reflectance_percent": {"450 nm": 64, "550 nm": 72, "633 nm": 73, "650 nm": 74}, "permittivity_at_633_nm": {"ε1": -16, "ε2": 17}, "interband_ε2": {"0.5 eV": 105, "0.75 eV": 73, "1 eV": 55, "1.25 eV": 37, "1.5 eV": 26, "2 eV": 16, "3 eV": 8.2, "5 eV": 4.4}, "plasmonic_quality_−ε1/ε2_at_633_nm": 0.95, "colour_CIELAB": {"L*": 88, "a*": -1, "b*": 6, "C*": 6}, "sunlight_absorbed_by_an_opaque_piece_percent": 25, "daylight_through_a_10_nm_film_percent": 26, "width_of_hyperbolic_range_eV": 0.0, "absorption_of_a_small_sphere_in_water_um2_per_um3": {"400 to 700 nm": 19, "700 to 1350 nm": 2.7}, "mean_interband_ε2_from_800_to_2500_nm": 55}, "structure": {"cell": {"a": 14.621, "b": 4.074, "c": 6.629, "beta": 109.49}, "sites": [["Mg", "2a", 0, 0, 0], ["Au", "4i", 0.1076, 0, 0.4633], ["Au", "4i", 0.1758, 0, 0.9265], ["Au", "4i", 0.3461, 0, 0.7792], ["Au", "4i", 0.4612, 0, 0.2679], ["Al", "4i", 0.2855, 0, 0.3371]], "relaxed_in": "r²SCAN", "starting_structure": "a calculated one from the Alexandria database"}, "ground_state": {"method": "r²SCAN", "program": "dft", "energy_above_hull_meV_per_atom": 15, "magnetic_order": "none"}, "notes_on_the_results": {"notes": ["The free electrons' plasma energy is 5.98 eV (6.3 along b, 6.1 at 41° from a and 5.4 at 22° from c). The plasmon is given for light polarised in the direction in which the crystal conducts best. That polarisation's ε₁ first rises through zero at 5.76 eV, but with an ε₂ of 4.5 that is too damped to count as a plasmon. With such a loss a zero counts only if its width is under a fifth of its energy, and this one's width is more than that energy. That polarisation has no plasmon up to 21 eV.", "For light polarised in the direction in which the crystal conducts best, the ε₂ of the transitions between bands is already over 1 at 0.3 eV, the lowest energy that is looked at, so no onset is given.", "At 633 nm, depending on the polarisation, the reflectance runs from 71 to 75%, a contrast of 4 points.", "The absorption of a small sphere of it in water has no strong, clear peak between 0.5 and 5 eV, but rises to 90 μm² per μm³ by 5 eV. The sphere's plasmon needs ε₁ near −3.5 and a small ε₂.", "From 7.14 eV to 8 eV, the highest that is looked at, ε₁ is negative for one polarisation and positive for another, and that is the widest of several such stretches. But to count as hyperbolic it has to be larger in size than ε₂ in both, and no such range is 0.05 eV wide. Within that stretch it comes nearest at 7.56 eV, where ε is −0.12 + 3.9i along b and 0.13 + 4.0i at 39° from a."]}, "run_times": {"this_property": ["r²SCAN single point with independent-particle optics (11 atoms, 384 k-points, 142 bands, k·p interpolation between the k-points): 72 s on 16 vCPUs (AMD EPYC)."]}}